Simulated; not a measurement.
{"formula": "Na2B4O7", "space_group": "P-1", "property": "orbital make-up of the electronic states", "method": {"name": "r²SCAN, with Löwdin's projections of the states", "program": "our DFT code", "known_error": "In our tests on 61 crystals, our DFT code and VASP agreed within 0.05 eV on a centre and 1 point on a share nine times in ten, but another choice of orbitals often changes a share by 10 to 60% of itself, and typically moves a centre by 0.1 eV, or by 0.3 for an early metal's d and 0.7 for a metal's p."}, "notes": ["Our DFT code projects the states on free atoms' orbitals, made orthogonal by Löwdin's method, and our own script averages over energy, so counts and shares are approximate.", "A shell's centre is the mean energy of the middle 80% of its filled states, over all its element's atoms, and its marks are the means around their 10% and 90% points. Its count includes its share of the bonds, so a formally empty shell has one too.", "What a shell has below the lowest energy that is counted, as in the 2s bands of N, O and F, is left out, so its count can be short.", "Energies are from the valence-band top, and states are counted down to −12 eV. A shell may have gaps between its marks, so its centre is a mean and needn't be a level. Weight in a distant band can pull a mark far out, and the centre too.", "The shares of the highest filled and the lowest empty state are means over any states that are degenerate with them. Those within 0.3 eV can differ, since a flatter band nearby can outweigh that state.", "The remaining notes are on the crystal's structure and ground state.", "The gap in r²SCAN is typically 20 to 30% too narrow, by our tests."], "caution": "Some of these results are doubtful; see the notes after them.", "values": {"filled_shells": {"B 2p": {"electrons_per_atom": 1.1, "centre_eV": -5.35, "lower_mark_eV": -7.7, "upper_mark_eV": -2.5}, "O 2p": {"electrons_per_atom": 5.0, "centre_eV": -3.15, "lower_mark_eV": -7.5, "upper_mark_eV": -0.6}}, "shares_within_0.3_eV_of_the_valence_band_top_percent": {"O 2p": 96, "B 2p": 1, "the rest": 2}, "shares_within_0.3_eV_of_the_conduction_band_bottom_percent": {"O 2p": 3, "B 2p": 3, "the rest": 94}, "shares_of_the_highest_filled_state_percent": {"O 2p": 97, "B 2p": 1, "the rest": 2}, "shares_of_the_lowest_empty_state_percent": {"B 2p": 2, "O 2p": 2, "the rest": 97}}, "structure": {"cell": {"a": 6.704, "b": 9.591, "c": 13.264, "alpha": 104.31, "beta": 91.76, "gamma": 106.2}, "sites": [["Na", "2i", 0.0397, 0.3523, 0.3849], ["Na", "2i", 0.073, 0.3222, 0.876], ["Na", "2i", 0.1728, 0.8981, 0.5289], ["Na", "2i", 0.2117, 0.908, 0.0244], ["Na", "2i", 0.3663, 0.5959, 0.1985], ["Na", "2i", 0.4317, 0.6043, 0.7022], ["B", "2i", 0.0445, 0.6193, 0.3302], ["B", "2i", 0.0794, 0.6251, 0.8293], ["B", "2i", 0.1949, 0.2508, 0.0768], ["B", "2i", 0.2008, 0.8988, 0.3024], ["B", "2i", 0.2031, 0.0982, 0.2187], ["B", "2i", 0.2624, 0.2804, 0.5974], ["B", "2i", 0.2627, 0.8994, 0.7995], ["B", "2i", 0.2678, 0.1064, 0.7223], ["B", "2i", 0.3208, 0.1691, 0.4116], ["B", "2i", 0.3699, 0.1627, 0.9144], ["B", "2i", 0.3774, 0.6798, 0.4549], ["B", "2i", 0.4198, 0.6505, 0.9263], ["O", "2i", 0.0272, 0.3179, 0.0854], ["O", "2i", 0.0624, 0.4843, 0.2572], ["O", "2i", 0.1523, 0.7472, 0.2842], ["O", "2i", 0.158, 0.1254, 0.1278], ["O", "2i", 0.1634, 0.6396, 0.4343], ["O", "2i", 0.1664, 0.3866, 0.6541], ["O", "2i", 0.1734, 0.946, 0.2129], ["O", "2i", 0.1951, 0.2322, 0.4853], ["O", "2i", 0.195, 0.1862, 0.966], ["O", "2i", 0.2089, 0.7479, 0.7814], ["O", "2i", 0.2137, 0.9522, 0.7153], ["O", "2i", 0.2197, 0.139, 0.6332], ["O", "2i", 0.2328, 0.5613, 0.8707], ["O", "2i", 0.2746, 0.0024, 0.3954], ["O", "2i", 0.2762, 0.2044, 0.3113], ["O", "2i", 0.3602, 0.2084, 0.8139], ["O", "2i", 0.3664, 0.0008, 0.8898], ["O", "2i", 0.4037, 0.361, 0.1213], ["O", "2i", 0.4286, 0.7443, 0.0242], ["O", "2i", 0.454, 0.7617, 0.5557], ["O", "2i", 0.4952, 0.3575, 0.619]], "relaxed_in": "r²SCAN", "starting_structure": "a measured one from the Crystallography Open Database"}, "ground_state": {"method": "r²SCAN", "program": "our DFT code", "energy_above_hull_meV_per_atom": 0, "magnetic_order": "none"}, "notes_on_the_results": {"notes": ["The rest of the states lies in shells that aren't named, such as most elements' outer s, or in no orbital, as between the atoms. At the conduction-band bottom it is so large that the named shells are a poor description. Most metals' empty p shells aren't projected on, so their neighbours' counts and shares take in part of that weight.", "The remaining notes are on the crystal's structure and ground state.", "Another structure of this formula, a measured one (COD 1570775) in space group P-1 too but with its atoms arranged differently, lies 7 meV per atom above the crystal."]}, "run_times": {"this_property": ["Our DFT code, r²SCAN single point with density of states (78 atoms, 36 k-points, 315-point k-mesh for the density of states): 32 min on 16 vCPUs (Intel Xeon)."]}}